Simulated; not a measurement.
{"formula": "Y3MgCuAu2In2", "space_group": "Amm2", "property": "optical response and colour of a metal", "method": {"name": "r²SCAN", "program": "dft", "known_error": "In our tests on 21 metals, its reflectance near 633 nm missed the measured one by 4 percentage points in the median, but by 19 to 28 in copper, TiN and AuAl₂, and in an earlier test by 38 in VN."}, "notes": ["The spectrum is that of independent particles, without local fields or spin–orbit coupling. The free electrons' damping isn't calculated, but taken as 0.1 eV. The transitions between bands are smeared by 0.1 eV, and their lifetimes, which would smooth peaks and dips, are left out.", "A reflectance is a flat surface's at normal incidence, and the colour is that of its mirror reflection in daylight. They and ε are means over polarisations. The film is free-standing and has that mean ε, and the sunlight is AM1.5G. The sphere is far smaller than the wavelength, and a value for a range is a mean over photon energy.", "r²SCAN puts the filled d bands of Au too high, so any transitions from them begin too low, in a true metal by some tenths of an eV.", "The lowest plasmon is taken as the first energy at which ε₁ rises through zero with an ε₂ under 2, or under 5 if that zero is sharp. The strongest peak of energy loss can lie far higher. Over 8 eV ε₁ often grazes zero, so the plasmon can be many eV wide, and another zero could have counted. Its energy hasn't been tested against measurement."], "structure": {"cell": {"a": 3.906, "b": 13.283, "c": 7.661}, "sites": [["Y", "2a", 0, 0, 0], ["Y", "4d", 0, 0.2056, 0.3887], ["Mg", "2b", 0.5, 0, 0.3502], ["Cu", "2a", 0, 0, 0.5898], ["Au", "4e", 0.5, 0.1629, 0.0973], ["In", "4e", 0.5, 0.1223, 0.7113]], "relaxed_in": "r²SCAN", "starting_structure": "a calculated one from the Open Quantum Materials Database"}, "values": {"unscreened_plasma_energy_of_free_electrons_eV": 3.73, "least_unscreened_plasma_energy_over_polarisations_eV": 2.45, "polarisation_of_plasmon_and_onset": "along a", "lowest_plasmon_eV": 12.81, "interband_onset_eV": null, "reflectance_percent": {"450 nm": 51, "550 nm": 54, "633 nm": 59, "650 nm": 60}, "permittivity_at_633_nm": {"ε1": -5.0, "ε2": 18}, "interband_ε2": {"0.5 eV": 35, "0.75 eV": 30, "1 eV": 37, "1.25 eV": 34, "1.5 eV": 26, "2 eV": 17, "3 eV": 12, "5 eV": 6.7}, "plasmonic_quality_−ε1/ε2_at_633_nm": 0.28, "colour_CIELAB": {"L*": 79, "a*": 3, "b*": 4, "C*": 5}, "sunlight_absorbed_by_an_opaque_piece_percent": 40, "daylight_through_a_10_nm_film_percent": 28, "width_of_hyperbolic_range_eV": 0.0, "absorption_of_a_small_sphere_in_water_um2_per_um3": {"400 to 700 nm": 19, "700 to 1350 nm": 4.7}, "mean_interband_ε2_from_800_to_2500_nm": 32}, "ground_state": {"method": "r²SCAN", "program": "dft", "energy_above_hull_meV_per_atom": 0, "magnetic_order": "none"}, "notes_on_the_results": {"notes": ["The free electrons' plasma energy is 3.73 eV (5.4 along a, 2.5 along b and 2.6 along c). The plasmon is given for light polarised along a, where the crystal conducts best. With the transitions between bands, the lowest plasmon lies at 12.81 eV, where that polarisation's ε₁ rises through zero and ε₂, with the free electrons' part, is 0.62.", "For light polarised along a, the ε₂ of the transitions between bands is already over 1 at 0.3 eV, the lowest energy that is looked at, so no onset is given. A clear window, in which it stays under 1 just above the plasmon, is looked for only where the plasmon lies under 5 eV.", "At 633 nm, by axis, ε is −8.4 + 12i along a, −6.0 + 23i along b and −0.53 + 17i along c. Depending on the polarisation, it reflects 63% along a, 61% along b and 52% along c, a contrast of 11 points.", "The absorption of a small sphere of it in water has no strong, clear peak between 0.5 and 5 eV, but rises to 76 μm² per μm³ by 5 eV. The sphere's plasmon needs ε₁ near −3.5 and a small ε₂.", "From 0.43 eV to 1.39 eV, ε₁ is negative for one polarisation and positive for another, and that is the widest of several such stretches. But to count as hyperbolic it has to be larger in size than ε₂ in both, and no such range is 0.05 eV wide. Within that stretch it comes nearest at 0.80 eV, where ε is −30 + 23i along a, 7.3 + 38i along b and 24 + 38i along c."]}, "run_times": {"this_property": ["r²SCAN single point with independent-particle optics (9 atoms, 288 k-points, 72 empty bands, k·p interpolation between the k-points): 71 min on 4 vCPUs (AMD EPYC)."]}}